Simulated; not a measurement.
{"formula": "Ba2TcF8", "space_group": "C2/m", "property": "orbital make-up of the electronic states", "method": {"name": "r²SCAN, with Löwdin's projections of the states", "program": "our DFT code", "known_error": "In our tests on 61 crystals, our DFT code and VASP agreed within 0.05 eV on a centre and 1 point on a share nine times in ten, but another choice of orbitals often changes a share by 10 to 60% of itself, and typically moves a centre by 0.1 eV, or by 0.3 for an early metal's d and 0.7 for a metal's p."}, "notes": ["Our DFT code projects the states on free atoms' orbitals, made orthogonal by Löwdin's method, and our own script averages over energy, so counts and shares are approximate.", "A shell's centre is the mean energy of the middle 80% of its filled states, over all its element's atoms, and its marks are the means around their 10% and 90% points. Its count includes its share of the bonds, so a formally empty shell has one too.", "What a shell has below the lowest energy that is counted, as in the 2s bands of N, O and F, is left out, so its count can be short.", "Energies are from the valence-band top, and states are counted down to −12 eV, or −17 for Ba 5p. A shell may have gaps between its marks, so its centre is a mean and needn't be a level. Weight in a distant band can pull a mark far out, and the centre too.", "The shares of the highest filled and the lowest empty state are means over any states that are degenerate with them. Those within 0.3 eV can differ, since a flatter band nearby can outweigh that state.", "The rest of the states lies in shells that aren't named, such as most elements' outer s, or in no orbital, as between the atoms. Most metals' empty p shells aren't projected on, so their neighbours' counts and shares take in part of that weight.", "The empty d shell of Ba is projected on for the shares, and not for the counts.", "The d shell of Ba is wide enough to take in part of the neighbours' states, so its weight in the filled states can be too high.", "These states are calculated without spin–orbit coupling, which would split Ba 5p.", "The remaining notes are on the crystal's structure and ground state.", "r²SCAN can choose the wrong magnetic order, or give one to a crystal that really has none."], "caution": "The crystal's structure or ground state is in some doubt; see the notes after the results.", "structure": {"cell": {"a": 10.686, "b": 8.011, "c": 4.938, "beta": 109.44}, "sites": [["Ba", "4i", 0.3354, 0, 0.6398], ["Tc", "2a", 0, 0, 0], ["F", "4i", 0.1118, 0, 0.7657], ["F", "4i", 0.4108, 0, 0.1925], ["F", "8j", 0.1179, 0.1689, 0.2412]], "relaxed_in": "r²SCAN", "starting_structure": "a calculated one from the Alexandria database"}, "values": {"filled_shells": {"Ba 5p": {"electrons_per_atom": 5.9, "centre_eV": -10.3, "lower_mark_eV": -10.5, "upper_mark_eV": -8.8}, "Tc 4d": {"electrons_per_atom": 4.5, "centre_eV": -3.29, "lower_mark_eV": -6.2, "upper_mark_eV": 0.0}, "F 2p": {"electrons_per_atom": 5.7, "centre_eV": -3.57, "lower_mark_eV": -5.7, "upper_mark_eV": -2.0}}, "shares_within_0.3_eV_of_the_valence_band_top_percent": {"Tc 4d": 63, "F 2p": 34, "Ba 5d": 1, "the rest": 1}, "shares_within_0.3_eV_of_the_conduction_band_bottom_percent": {"Tc 4d": 82, "F 2p": 16, "Ba 5d": 1, "the rest": 1}, "shares_of_the_highest_filled_state_percent": {"Tc 4d": 62, "F 2p": 36, "the rest": 1}, "shares_of_the_lowest_empty_state_percent": {"Tc 4d": 84, "F 2p": 14, "the rest": 1}, "other_spins_edge_below_the_valence_band_top_eV": 1.63, "other_spins_edge_above_the_conduction_band_bottom_eV": 1.14, "top_and_bottom_have_opposite_spins": true}, "ground_state": {"method": "r²SCAN", "program": "our DFT code", "energy_above_hull_meV_per_atom": 44, "magnetic_order": "ferromagnetic", "kind_of_order_is_decided_in_this_method": false}, "notes_on_the_results": {"notes": ["The highest energy at which Ba 5p holds most of the states is −9.89 eV, and the next band begins 3.45 eV above that.", "The remaining notes are on the crystal's structure and ground state.", "The magnetic order is undecided, since the lowest states are too close to rank with confidence.", "Without a U, the gap in r²SCAN of a compound with moments on an open d shell can be several times too narrow."]}, "run_times": {"this_property": ["Our DFT code, r²SCAN single point with density of states, 2 runs (11 atoms, 96 k-points, 972-point k-mesh for the density of states, spin-polarised): 46 to 70 s each on 16 vCPUs (Intel Xeon).", "Of these, the runs added for the analysis of the shells (methods run: r²SCAN) used 12 vCPU-minutes.", "Of these, the runs added for the analysis of the band edges (methods run: r²SCAN) used 19 vCPU-minutes.", "A calculation may also rest on runs that weren't added for it."]}}